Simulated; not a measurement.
{"formula": "Sr3Ga2N4", "space_group": "Pnna", "property": "Seebeck coefficient against doping and temperature", "of": {"carriers": "electrons"}, "method": {"name": "Boltzmann equation at a constant relaxation time, on HSE06's bands with spin–orbit coupling, as our own script fitted them to its levels and r²SCAN's", "program": "The DFT code and BoltzTraP2 26.3.1", "known_error": "In our only tests with gaps over 1 eV in r²SCAN, on three oxides and TiCoSb, whose gaps reach 2.2 eV, it fell short of all 14 measured coefficients, typically by a third. Our checks add no k-points between the lines that a note describes, so a value can occasionally be off by several times what they show, above all where many bands cross near an edge, as in a supercell."}, "notes": ["Each mass is that of one parabolic band with as many electrons and the same conductivity or Seebeck coefficient.", "The values without an axis are for grains of all orientations side by side.", "While one sign of carrier conducts, the coefficient depends on how the relaxation time changes with energy, and not on its length. The second set of values has scattering in proportion to the density of states, which in doped crystals missed measurements by more, nearly always falling short, and sometimes had the wrong sign.", "The highest power factor is sought among the dopings of 10¹⁷ to 10²¹ per cm³ that give the coefficient the carriers' own sign, and leave the Fermi level within 0.5 eV of the gap.", "Doping only moves the Fermi level in the static crystal's bands, which is crude at 10²¹ per cm³. Phonon drag and polarons are left out, and whether the crystal can be so doped or so heated isn't calculated.", "The remaining notes are on the crystal's structure and ground state.", "The gap in r²SCAN is typically 20 to 30% too narrow, by our tests."], "caution": "The crystal's structure or ground state is in some doubt; see the notes after the results.", "values": {"net_doping_per_cm3": [1e+18, 1e+19, 1e+20, 1e+21], "seebeck_coefficient_microvolt_per_K": {"300 K": [-327, -147, -40, null], "600 K": [-418, -226, -78, null], "900 K": [-472, -278, -111, null]}, "seebeck_coefficient_with_scattering_by_density_of_states_microvolt_per_K": {"300 K": [-282, null, -20, null], "600 K": [-368, -179, -43, null], "900 K": [-419, -226, -67, null]}, "seebeck_coefficient_by_axis_microvolt_per_K": {"a": {"300 K": [null, -147, -40, null], "600 K": [-418, -226, -78, null], "900 K": [-472, -278, -112, null]}, "b": {"300 K": [-327, -147, -40, null], "600 K": [-418, -227, -79, null], "900 K": [-473, -279, -113, null]}, "c": {"300 K": [-327, -146, -40, null], "600 K": [-417, -226, -77, null], "900 K": [-471, -277, -110, null]}}, "conductivity_over_relaxation_time_1e18_per_ohm_m_s": {"300 K": [0.1, 0.98, 8.6, null], "600 K": [0.096, 0.94, 8.5, null], "900 K": [0.091, 0.9, 8.2, null]}, "conductivity_over_relaxation_time_by_axis_1e18_per_ohm_m_s": {"a": {"300 K": [null, 0.88, 7.7, null], "600 K": [0.086, 0.84, 7.6, null], "900 K": [0.081, 0.81, 7.3, null]}, "b": {"300 K": [0.11, 1.1, 9.4, null], "600 K": [0.1, 1.0, 9.2, null], "900 K": [0.099, 0.98, 9.0, null]}, "c": {"300 K": [0.1, 1.0, 8.8, null], "600 K": [0.098, 0.96, 8.6, null], "900 K": [0.093, 0.92, 8.3, null]}}, "fermi_level_above_the_conduction_band_bottom_eV": {"300 K": [-0.03, 0.05, 0.26, null], "600 K": [-0.12, 0.01, 0.25, null], "900 K": [-0.23, -0.04, 0.24, null]}, "conductivity_mass_in_electron_masses": {"300 K": [0.28, 0.29, 0.33, null], "600 K": [0.29, 0.3, 0.33, null], "900 K": [0.31, 0.31, 0.34, null]}, "seebeck_mass_in_electron_masses": {"300 K": [0.27, 0.27, 0.29, null], "600 K": [0.28, 0.28, 0.29, null], "900 K": [0.28, 0.28, 0.29, null]}, "highest_power_factor_over_relaxation_time_1e10_W_per_m_K2_s": {"300 K": 2.1, "600 K": 5.9, "900 K": 10}, "doping_at_that_power_factor_per_cm3": {"300 K": 1e+19, "600 K": 4e+19, "900 K": 7e+19}, "seebeck_coefficient_at_that_power_factor_microvolt_per_K": {"300 K": -134, "600 K": -135, "900 K": -137}, "gap_of_these_bands_eV": 2.76}, "structure": {"cell": {"a": 5.943, "b": 10.257, "c": 9.535}, "sites": [["Sr", "4c", 0.25, 0, 0.0959], ["Sr", "8e", 0.1093, 0.1545, 0.4126], ["Ga", "4c", 0.25, 0, 0.7704], ["Ga", "4d", 0.6612, 0.25, 0.25], ["N", "8e", 0.0079, 0.0955, 0.6684], ["N", "8e", 0.1254, 0.6469, 0.6245]], "relaxed_in": "r²SCAN", "starting_structure": "a measured one from the Crystallography Open Database"}, "ground_state": {"method": "r²SCAN", "program": "dft", "energy_above_hull_meV_per_atom": 0, "magnetic_order": "none"}, "notes_on_the_results": {"notes": ["The bands are r²SCAN's, corrected by a fit to HSE06's own levels at 36 k-points. Near the edges the fit misses a point that is left out of it by about 4 meV, on average.", "The bands have a gap of 2.76 eV, against a gap of 2.15 eV in r²SCAN with spin–orbit coupling.", "Within 0.3 eV of their bottom, the conduction bands have minima at Γ (one valley).", "The sums count the calculated bands' states within 1.2 eV of the band edges, with BoltzTraP2's limit on the Fermi function's argument (fd._FD_XMAX) set to 60. For the second set, our script finds the mean squared velocity at each energy in bins of 0.005 meV, on up to eight randomly shifted k-meshes.", "BoltzTraP2 interpolated the bands from 274 k-points that symmetry leaves distinct, and misses further points near the edges by about 3 meV. The crystal's lattice planes lie up to 10.3 Å apart, so each k-point near a band edge was put on a line of 12 across the zone, at right angles to those planes. As a check, the sums were repeated with lines of half as many, and with a Fourier series that is smoother from one line to the next, each time with other random shifts. That changes the given tables of Seebeck coefficients and conductivities by 5% or less, with a coefficient's size taken as at least 86 μV/K and at most 500. Any that it changes by over 5%, or doesn't give, is null, as is an axis's coefficient wherever its conductivity is. So is any mass or power factor that rests on one, or itself changes by over 10%, or whose best doping isn't settled.", "A Seebeck coefficient is also null where the Fermi level would lie over 0.5 eV beyond the gap, which wasn't calculated.", "The remaining notes are on the crystal's structure and ground state.", "Learned potentials relaxed some other structures of this formula and put them higher, and DFT didn't calculate them, so one may still be lower."]}, "run_times": {"this_property": ["r²SCAN+SOC single point with band energies, 6 runs (36 atoms, 16 k-points): from 44 s (bands at 29 k-points) to 2.0 min (bands at 20 k-points) on 16 vCPUs, summing to 7.7 min.", "Gaussian-process model of a hybrid's correction to the bands, 3 runs: 1 to 2 s each on 4 vCPUs (AMD EPYC), summing to 5 s.", "HSE06+SOC single point with band energies, 5 runs (36 atoms, 12 k-points, bands at 6 k-points, light settings): 7.5 to 16 min each on 8 vCPUs (Intel Xeon), summing to 63 min.", "r²SCAN+SOC single point with band energies, 4 runs (36 atoms, 16 k-points, bands at 44 k-points): 3.0 to 7.5 min each on 16 vCPUs (Intel Xeon), summing to 17 min.", "BoltzTraP2, band interpolation and Boltzmann transport, 3 runs (36 atoms, 24 bands): from 12 s to 14 s (both of those: 274 irreducible k-points) on 4 vCPUs (AMD EPYC), summing to 39 s.", "BoltzTraP2, band interpolation and search for valleys (36 atoms, 24 bands, 104 irreducible k-points): 3 s on 4 vCPUs (AMD EPYC).", "Together these used 15 vCPU-hours."]}}